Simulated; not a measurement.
{"conductor": "Ru (hcp)", "boundary": "(11-21)[1-100] symmetric tilt boundary", "disorientation_deg": 35, "guest": "S", "series": ["The resistance that guests add to the (11-21)[1-100] symmetric tilt boundary of Ru (hcp)", "The resistance that S adds to conductors' grain boundaries"], "method": "Landauer transmission at zero bias between two semi-infinite perfect crystals, from plane-wave PAW DFT in our DFT code, in r²SCAN, PBEsol and LAK (the meta-GGA of Lebeda, Aschebrock and Kümmel), all on one structure. The junction's potential comes from a slab of 77 atoms, with about 15 Å or more of each crystal, k-points that span 38 Å or more, a Gaussian smearing of 0.1 eV and no search for lower electronic states. Each crystal's potential comes from a bulk run of its own. The plane waves fade out smoothly around 450 eV in r²SCAN, 360 eV in PBEsol and 570 eV in LAK. The conductance per area, G, is averaged over the electrons' energies at 300 K, with the atoms at rest, and is summed over 621 inequivalent k-points in r²SCAN, which the program refined. With G₁ and G₂ the perfect crystals' ballistic conductances, the specific resistance is 1/G − (1/G₁ + 1/G₂)/2, a formula that takes the arriving electrons' directions to be randomised. 1 fΩ m² is 10⁻¹⁵ Ω m². Those sizes and methods are of the cell with 4.77 guests per nm². The clean boundary has the same cutoffs, in its own repeat.", "structure_found_by": "The clean boundary is flat, ordered and at 0 K. 2,897 trials on interatomic potentials, ranked by the learned potential PET-MAD, proposed its forms. r²SCAN relaxed the best in a periodic bicrystal, whose boundaries are about 13 Å apart, and this is the lowest that ended soundly, or the simplest that ties with it. It was then set between two perfect crystals at r²SCAN's lattice, which were held at the offset of that bicrystal's grains, and r²SCAN relaxed the 20 Å between them again, in a slab with about 7 Å or more of each. At 1.19 guests per nm², a learned potential proposed the guest's sites, r²SCAN relaxed 7 of them, and the lowest sound one was taken. Each denser cell starts from that site in a smaller repeat, with no new search, so it needn't be the lowest form at its coverage, and whether it would form wasn't calculated. Every cell was relaxed as a bicrystal with guests at one of its two boundaries, whose grains could part and slide, and then between perfect crystals as the clean one was. The guests are an ordered array, and not a random one. The dilute guest had no moment over 0.1 μB, so no cell has spin.", "tests": "On 15 ordered grain boundaries in 11 conductors, 25 Å of each crystal in the slab changed the resistance by at most 0.5%. Relaxing a region about 10 Å thicker around each of those boundaries changed its resistance by at most 2%. As a second code, SIESTA with TBtrans repeated 200 of our smaller ordered boundaries in PBEsol, on the same structures and by the same formula. Of those, 95 had a guest, and 183 were drawn at random. It gave no result on 2 more. Our DFT code's whole resistance differed from SIESTA's by a median 1.3%, and by at most 20%. In seven null tests, in which the guest was the host's own atom in a shaken supercell, the resistance came within 1.5% of the clean boundary's, and our margin for a real change is twice that. Without the refined run, what the guests add in the main method moved by a median 0.2% of the clean boundary's resistance, and by at most 3%, in 51 cells of 19 cases. A null test at copper's coherent twin was then 3.6% off, so without that run the margin is 7% at a boundary that reflects under a tenth.", "lab_check": "We found no usable measurement of what a known amount of an impurity adds to a boundary's resistance. On elemental metals' clean boundaries this method missed its lab check, as in earlier studies, since real polycrystals resisted up to several times as much.", "the_dilute_site": {"about": "In r²SCAN, PBEsol and RPBE, on r²SCAN's structures, scaled to each method's lattice, at a fixed length and at 0 K. A negative energy favours the boundary over the guest's lowest site in the bulk. In 20 tests, twice the area moved such an energy by about 0.04 eV on average (3 to 6% of the mean size), and by 0.2 eV at most. The lab check above isn't of these energies.", "sort": "in place of Ru", "distance_from_the_boundary's_plane_A": 1.6, "segregation_energy_eV": {"r²SCAN": -1.4, "PBEsol": -1.41, "RPBE": -1.26}}, "by_coverage": [{"guests_per_nm2": 1.19, "guests'_spacing_along_their_rows_and_between_those_A": [9.4, 9.0], "doubts": ["Some of these results are doubtful; see the notes after them."], "results": {"r²SCAN": {"specific_resistance_fOhm_m2": 0.523, "conductance_per_fOhm_m2": 0.8611, "perfect_crystal's_ballistic_conductance_per_fOhm_m2": 1.57, "percent_of_channels_reflected": 45.0, "program's_estimate_of_the_k_sum's_error_in_the_conductance_percent": 0.8}, "PBEsol": {"specific_resistance_fOhm_m2": 0.524, "conductance_per_fOhm_m2": 0.8584, "perfect_crystal's_ballistic_conductance_per_fOhm_m2": 1.56, "percent_of_channels_reflected": 45.0, "program's_estimate_of_the_k_sum's_error_in_the_conductance_percent": 0.8}, "LAK": {"specific_resistance_fOhm_m2": 0.526, "conductance_per_fOhm_m2": 0.8598, "perfect_crystal's_ballistic_conductance_per_fOhm_m2": 1.57, "percent_of_channels_reflected": 45.2, "program's_estimate_of_the_k_sum's_error_in_the_conductance_percent": 0.8}}, "clean_boundary's_specific_resistance_fOhm_m2": {"r²SCAN": 0.396, "PBEsol": 0.398, "LAK": 0.398}, "added_resistance_fOhm_m2": {"r²SCAN": 0.127, "PBEsol": 0.127, "LAK": 0.128}, "added_as_percent_of_the_clean": {"r²SCAN": 32, "PBEsol": 32, "LAK": 32}, "agreement": "All 3 methods with a value have it raise the resistance, by 32%.", "in_r²SCAN": {"guest's_neighbours_within_1.25_times_its_shortest_bonds_A": {"Ru": [2.38, 2.41, 2.42, 2.47, 2.56, 2.56, 2.63, 2.73, 2.96]}, "widening_over_the_clean_boundary_A": -0.01, "grains'_slide_from_the_start_A": 0.16, "largest_change_in_a_distance_under_3.5_A_from_the_start_A": 0.18, "guest's_Bader_charge_e": -0.58}, "notes_on_the_results": {"doubts": ["In r²SCAN and PBEsol and LAK this cell or the clean one lacks the second, refined self-consistent run, so their difference is less sure."]}}, {"guests_per_nm2": 2.39, "guests'_spacing_along_their_rows_and_between_those_A": [5.0, 8.3], "doubts": ["Some of these results are doubtful; see the notes after them."], "results": {"r²SCAN": {"specific_resistance_fOhm_m2": 0.629, "conductance_per_fOhm_m2": 0.7894, "perfect_crystal's_ballistic_conductance_per_fOhm_m2": 1.57, "percent_of_channels_reflected": 49.6, "program's_estimate_of_the_k_sum's_error_in_the_conductance_percent": 0.8}, "PBEsol": {"specific_resistance_fOhm_m2": 0.63, "conductance_per_fOhm_m2": 0.7867, "perfect_crystal's_ballistic_conductance_per_fOhm_m2": 1.56, "percent_of_channels_reflected": 49.6, "program's_estimate_of_the_k_sum's_error_in_the_conductance_percent": 0.8}, "LAK": {"specific_resistance_fOhm_m2": 0.633, "conductance_per_fOhm_m2": 0.7876, "perfect_crystal's_ballistic_conductance_per_fOhm_m2": 1.57, "percent_of_channels_reflected": 49.8, "program's_estimate_of_the_k_sum's_error_in_the_conductance_percent": 0.8}}, "clean_boundary's_specific_resistance_fOhm_m2": {"r²SCAN": 0.396, "PBEsol": 0.398, "LAK": 0.398}, "added_resistance_fOhm_m2": {"r²SCAN": 0.233, "PBEsol": 0.233, "LAK": 0.235}, "added_as_percent_of_the_clean": {"r²SCAN": 59, "PBEsol": 59, "LAK": 59}, "agreement": "All 3 methods with a value have it raise the resistance, by 59%.", "in_r²SCAN": {"guest's_neighbours_within_1.25_times_its_shortest_bonds_A": {"Ru": [2.35, 2.37, 2.41, 2.44, 2.44, 2.62, 2.7, 2.73]}, "widening_over_the_clean_boundary_A": -0.02, "grains'_slide_from_the_start_A": 0.2, "largest_change_in_a_distance_under_3.5_A_from_the_start_A": 0.22, "guest's_Bader_charge_e": -0.57}, "notes_on_the_results": {"doubts": ["In r²SCAN and PBEsol and LAK this cell or the clean one lacks the second, refined self-consistent run, so their difference is less sure."]}}, {"guests_per_nm2": 4.77, "guests'_spacing_along_their_rows_and_between_those_A": [4.7, 4.5], "doubts": ["Some of these results are doubtful; see the notes after them."], "results": {"r²SCAN": {"specific_resistance_fOhm_m2": 0.827, "conductance_per_fOhm_m2": 0.6833, "perfect_crystal's_ballistic_conductance_per_fOhm_m2": 1.57, "percent_of_channels_reflected": 56.5, "program's_estimate_of_the_k_sum's_error_in_the_conductance_percent": 0.8}, "PBEsol": {"specific_resistance_fOhm_m2": 0.827, "conductance_per_fOhm_m2": 0.6819, "perfect_crystal's_ballistic_conductance_per_fOhm_m2": 1.56, "percent_of_channels_reflected": 56.4, "program's_estimate_of_the_k_sum's_error_in_the_conductance_percent": 0.8}, "LAK": {"specific_resistance_fOhm_m2": 0.835, "conductance_per_fOhm_m2": 0.6802, "perfect_crystal's_ballistic_conductance_per_fOhm_m2": 1.57, "percent_of_channels_reflected": 56.8, "program's_estimate_of_the_k_sum's_error_in_the_conductance_percent": 0.8}}, "clean_boundary's_specific_resistance_fOhm_m2": {"r²SCAN": 0.396, "PBEsol": 0.398, "LAK": 0.398}, "added_resistance_fOhm_m2": {"r²SCAN": 0.431, "PBEsol": 0.43, "LAK": 0.437}, "added_as_percent_of_the_clean": {"r²SCAN": 109, "PBEsol": 108, "LAK": 110}, "agreement": "All 3 methods with a value have it raise the resistance, by 108% to 110%.", "in_r²SCAN": {"guest's_neighbours_within_1.25_times_its_shortest_bonds_A": {"Ru": [2.31, 2.34, 2.35, 2.43, 2.49, 2.55, 2.72, 2.83]}, "widening_over_the_clean_boundary_A": -0.08, "grains'_slide_from_the_start_A": 0.31, "largest_change_in_a_distance_under_3.5_A_from_the_start_A": 0.24, "guest's_Bader_charge_e": -0.54}, "notes_on_the_results": {"doubts": ["In r²SCAN and PBEsol and LAK this cell or the clean one lacks the second, refined self-consistent run, so their difference is less sure."]}}], "the_boundary": {"about": "In r²SCAN, for the clean boundary in the periodic bicrystal. A bond joins atoms within 3.24 Å. An atom is disturbed if its neighbours lie, as a root mean square, over a tenth of the shortest bond from their places in either grain.", "lattice_constants_A": [2.704, 2.704, 4.262], "energy_J_m2": 0.995, "excess_volume_A3_per_A2": 0.05, "repeat's_area_A2": 20.9, "the_boundary's_plane_is": "no mirror or glide plane", "disturbed_atoms_per_nm2": 23.9, "net_bonds_missing_per_nm2": 0.0, "shortest_distances_A": {"bicrystal": {"Ru–Ru": 2.52}, "bulk": {"Ru–Ru": 2.64}}}, "structure_at_4.77_guests_per_nm2": {"guest's_place_among_the_atoms_between_counted_from_0": 13, "repeat_in_the_plane_A": [[4.6836, 0.0, 0.0], [-2.3418, 4.4716, 0.0]], "lower_crystal": {"fills_the_heights_below_A": 2.93, "vectors_A": [[4.6836, 0.0, 0.0], [-2.3418, 4.4716, 0.0], [-2.3418, 0.4088, 1.2888]], "atoms_A": [["Ru", 0.99, 2.151, 5.83], ["Ru", 2.552, 0.119, 6.474]]}, "atoms_between_A": [["Ru", 0.986, 1.337, 3.253], ["Ru", 0.208, 3.778, 3.902], ["Ru", 3.331, 1.745, 4.544], ["Ru", -2.132, 4.188, 5.181], ["Ru", 0.991, 2.159, 5.829], ["Ru", 2.546, 0.122, 6.475], ["Ru", 3.335, 2.564, 7.119], ["Ru", 0.208, 0.532, 7.749], ["Ru", 1.001, 2.976, 8.392], ["Ru", 2.546, 0.943, 9.088], ["Ru", -1.334, 3.406, 9.699], ["Ru", 0.168, 1.329, 10.254], ["Ru", 1.039, 3.639, 11.07], ["S", 2.415, 1.809, 11.359], ["Ru", 1.144, 0.06, 12.282], ["Ru", -0.503, 2.089, 12.867], ["Ru", 1.061, 4.137, 13.598], ["Ru", 1.896, 1.7, 14.234], ["Ru", -1.259, 3.741, 14.829], ["Ru", -0.457, 1.312, 15.463], ["Ru", 1.092, 3.344, 16.129], ["Ru", 1.867, 0.901, 16.752], ["Ru", -1.246, 2.929, 17.42], ["Ru", 4.218, 0.485, 18.063], ["Ru", 1.097, 2.513, 18.706], ["Ru", 1.877, 0.074, 19.348], ["Ru", 3.436, 2.107, 19.988], ["Ru", 1.877, 4.139, 20.631], ["Ru", 1.099, 1.698, 21.276], ["Ru", -0.465, 3.729, 21.924], ["Ru", 3.441, 1.285, 22.569]], "upper_crystal": {"fills_the_heights_above_A": 22.89, "vectors_A": [[-4.6836, 0.0, 0.0], [2.3418, -4.4716, 0.0], [2.3418, -0.4088, 1.2888]], "atoms_A": [["Ru", 3.438, -1.961, 18.702], ["Ru", 1.876, 0.071, 19.346]]}}, "run_times": ["r²SCAN relaxation between two leads, in our DFT code (53 atoms): 9 s on one H200.", "r²SCAN relaxation of a bicrystal and its third vector, in our DFT code, 2 runs (80 to 160 atoms): 82 to 206 s each on 32 vCPUs (AMD EPYC).", "r²SCAN relaxation of a bicrystal and its third vector, in our DFT code, 2 runs (80 to 160 atoms): 14 to 18 s each on one H200.", "r²SCAN relaxation between two leads, in our DFT code, 2 runs (106 to 212 atoms): 15 to 40 s each on one H100.", "r²SCAN transmission in our DFT code, 3 runs (77 to 308 atoms): 71 to 513 s each on one H100.", "PBEsol transmission in our DFT code, 3 runs (77 to 308 atoms): 54 to 428 s each on one H100.", "LAK transmission in our DFT code, 3 runs (77 to 308 atoms): 69 to 606 s each on one H100.", "PBEsol transmission in our DFT code (77 atoms): 1,539 s on 32 vCPUs (Intel Xeon).", "LAK transmission in our DFT code (77 atoms): 670 s on 32 vCPUs (AMD EPYC).", "r²SCAN relaxation of a bicrystal and its third vector, in our DFT code, 2 runs (40 atoms): 38 to 78 s each on 16 vCPUs (AMD EPYC).", "r²SCAN relaxation between two leads, in our DFT code (53 atoms): 86 s on 32 vCPUs (Intel Xeon).", "r²SCAN transmission in our DFT code (77 atoms): 863 s on 32 vCPUs (AMD EPYC)."]}